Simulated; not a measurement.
{"formula": "Pb2SnSe3", "space_group": "Immm", "property": "refractive index and optical absorption", "method": {"name": "r²SCAN with spin–orbit coupling, by independent particles, with the shift that would give HSE06's gap without the coupling, and without excitons, local fields or phonons", "program": "dft", "known_error": "In our tests it missed 15 measured gaps of compounds of Tl, Pb or Bi by 0.4 eV on average, mostly too low, and eight refractive indices were 4% too high."}, "notes": ["Each transition is smeared by 0.1 eV, which limits how well an onset is placed.", "The remaining notes are on the crystal's structure and ground state.", "The ground state's two gaps alone don't show whether spin–orbit coupling has inverted the bands.", "Without spin–orbit coupling, the gap in r²SCAN+rVV10 of a compound of Pb, Bi or Po can be far wider than the real one, as it is in PbTe and Bi₂Te₃."], "structure": {"cell": {"a": 4.306, "b": 6.093, "c": 12.928}, "sites": [["Pb", "4i", 0, 0, 0.3323], ["Sn", "2a", 0, 0, 0], ["Se", "2d", 0.5, 0, 0.5], ["Se", "4j", 0.5, 0, 0.1617]], "relaxed_in": "r²SCAN+rVV10", "starting_structure": "a calculated one from the Alexandria database"}, "values": {"refractive_index_at_long_wavelengths": 5.77, "electronic_permittivity": 33.3, "refractive_index_at_589_nm": 5.1, "refractive_index_at_589_nm_by_polarisation": {"along a": 5.29, "along b": 4.69, "along c": 5.3}, "birefringence_at_long_wavelengths": 0.088, "birefringence_at_589_nm": 0.61, "abbe_number": null, "onset_of_direct_absorption_at_1_per_μm_eV": 0.3, "onset_above_band_gap_eV": 0.01, "onset_of_direct_absorption_at_10_per_μm_eV": 0.76, "direct_absorption_at_589_nm_per_μm": 53, "efficiency_of_an_ideal_solar_cell_0.5_μm_thick_by_direct_absorption_percent": 4.9}, "ground_state": {"method": "r²SCAN+rVV10", "program": "dft", "energy_above_hull_meV_per_atom": 19, "magnetic_order": "none"}, "notes_on_the_results": {"notes": ["Every transition is moved up by 0.11 eV, which without the coupling would make the least direct gap 0.24 eV, as in HSE06. The coupling widens r²SCAN's least direct gap by 0.06 eV, to 0.18 eV, which the shift makes 0.30 eV. It widens r²SCAN's band gap by 0.06 eV, and the same change turns the 0.24 eV in HSE06 into 0.30 eV.", "The polarisations' onsets lie close together: their spread, from where one reaches 1 per μm to where all do, is 0.01 eV.", "Up to 7 eV, the mean ε₂, smoothed by 0.1 eV, has a peak of 37 at 2.6 eV.", "Light of 589 nm lies above the direct gap, so the index there is the real part of a complex one, which we haven't tested and which can change fast with the wavelength. The mean index doesn't rise from 656 nm to 486, where it is 5.07 and 4.91, so it has no Abbe number.", "Sunlight (AM1.5G) offers 69.0 mA/cm² above the band gap of 0.30 eV, of which a film 500 nm thick on a mirror, with no reflection at its front, absorbs 68.7. With only the radiative loss of a perfect absorber with that gap, a film's efficiency would be 4.9%.", "Without the coupling, by the same functional and shift, absorption would reach 1 per μm at 0.46 eV, which is 0.22 eV above its band gap of 0.24 eV; at 589 nm the absorption would be 41 per μm and the index 5.35; a film's efficiency would be 2.4%.", "The onsets share the error of HSE06's gap. In our tests on 27 semiconductors to which it gave under 1 eV, HSE06 missed the measured gap by 0.2 eV on average.", "HSE06's own gap with the coupling is 0.11 eV, where this spectrum takes 0.30."]}, "run_times": {"this_property": ["r²SCAN single point, 2 runs (6 atoms): 9 s (72 k-points) and 19 s (240 k-points) on 4 vCPUs (Intel Xeon).", "r²SCAN single point with band energies, 2 runs (6 atoms, 135 k-points): 17 s (bands at 30 k-points) and 39 s (bands at 138 k-points) on 4 vCPUs (Intel Xeon).", "HSE06 single point with band energies, 3 runs (6 atoms, 135 k-points): from 19 s (bands at 6 k-points) to 25 s (bands at 5 k-points) on 16 vCPUs, summing to 66 s.", "r²SCAN+SOC single point with band energies (6 atoms, 120 k-points, with a search for the band edges over many further k-points): 16 s on 16 vCPUs (Intel Xeon).", "r²SCAN+SOC ground state and band symmetries (6 atoms, 6×6×6 k-mesh): 34 s on 16 vCPUs (Intel Xeon).", "r²SCAN+SOC single point with independent-particle optics (6 atoms, 243 k-points, 6,561-point k-mesh for the optics, 152 bands): 11 min on 16 vCPUs (Intel Xeon).", "r²SCAN single point with independent-particle optics (6 atoms, 243 k-points, 6,561-point k-mesh for the optics, 76 bands): 90 s on 16 vCPUs (Intel Xeon).", "r²SCAN single point with independent-particle optics (6 atoms, 192 k-points, 96-point k-mesh for the optics, 76 bands, k·p interpolation between the k-points): 82 s on 4 vCPUs (Intel Xeon).", "Together these used 3.9 vCPU-hours."]}}